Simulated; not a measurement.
{"series": "A molecule breaks one of a surface atom's bonds (the etchant: HX; the proton's relay: none; the surface: Si(111), with one H on each top Si atom; the site: 1; the bond: to *Si (a back bond); the atom's end groups: X₃; the atom's bonds to the solid: 1; the earlier steps: 2 × HX)", "what_changes": "the halogen X", "about": "These values are gathered from the members' own records, and the series may have further members that aren't given here. A pair of members is compared in the methods that have both. The methods disagree on it if two put it in opposite orders, each by more than any stated margin, and it's otherwise too close to tell if one is within that margin. Signs are counted likewise. A percentage is null where the mean size is within the margin. Agreement between methods doesn't show that they're right.", "quantities": [{"quantity": "the adsorption energy, in eV", "methods_and_checks": ["Plane-wave PAW DFT on slabs in the DFT code, with no zero-point terms. A learned potential proposed the structures, r²SCAN+rVV10 converged them, and any other method is a single point on those. Where 17 saddles from the same search were set against experiments, mostly for small molecules on silicon and metals, r²SCAN+rVV10's energy from the gas was off by 0.38 eV on average (70% of their mean size), and too low in 16. Against seven measured activation energies of eliminations from silanes, halodisilanes and germanes in the gas, r²SCAN+rVV10 with zero-point terms was off by 0.18 eV on average (8%), and missed our mark on the changes between like reactions (0.28 eV off, or about 100% of their mean size). On those molecules ωB97M-V (7%) and CCSD(T) (5%) met our marks. The highest step of one atom's removal didn't predict the measured activation energies of eight whole etches of Si and SiO₂, and missed our mark. Three of those, all by halogens or their atoms, had a stage for which no path to a stable product was found, and the other five were off by 0.8 eV on average (about 80%). RPBE has no dispersion term, so can put a state that dispersion binds, as it does a large adsorbed molecule, far too high. The methods' agreement is therefore also counted without it. A value “on a cluster” is a hybrid's on the slab, corrected to the named method on a cluster that is cut from it, and so isn't independent of that hybrid's."], "members": [{"member": "F", "note": "Earlier steps left its group in a pit, and the value includes the relief of any strain there.", "r²SCAN+rVV10": -0.25, "CCSD(T) on a cluster": -0.21, "HSE06-D3(BJ)": -0.21, "rev-vdW-DF2": -0.21, "RPBE": -0.03, "ωB97M-V": -0.23}, {"member": "Cl", "note": "Its own record lists a doubt. Earlier steps left its group in a pit, and the value includes the relief of any strain there. The surface after the step has H78 on the far side of Si45 from the bond that parted.", "r²SCAN+rVV10": -0.18, "CCSD(T) on a cluster": -0.18, "HSE06-D3(BJ)": -0.21, "rev-vdW-DF2": -0.18, "RPBE": 0.04, "ωB97M-V": -0.18}], "agreement": {"margin": 0.03, "all methods but CCSD(T) on a cluster and RPBE": {"on_each_member's_sign": {"agree": 2, "disagree": 0}, "on_each_pair's_order": {"agree": 0, "disagree": 0, "too_close_to_tell": 1}}, "all methods": {"on_each_member's_sign": {"agree": 0, "disagree": 1, "too_close_to_tell": 1}, "on_each_pair's_order": {"agree": 0, "disagree": 0, "too_close_to_tell": 1}}, "HSE06-D3(BJ) against r²SCAN+rVV10": {"on_each_member's_sign": {"agree": 2, "disagree": 0}, "on_each_pair's_order": {"agree": 0, "disagree": 0, "too_close_to_tell": 1}, "mean_difference": 0.005, "mean_absolute_difference_as_percent_of_the_mean_size": 16.3, "mean_absolute_difference_in_changes_between_members_as_percent_of_their_mean_size": 100.0}, "rev-vdW-DF2 against r²SCAN+rVV10": {"on_each_member's_sign": {"agree": 2, "disagree": 0}, "on_each_pair's_order": {"agree": 0, "disagree": 0, "too_close_to_tell": 1}, "mean_difference": 0.02, "mean_absolute_difference_as_percent_of_the_mean_size": 9.3, "mean_absolute_difference_in_changes_between_members_as_percent_of_their_mean_size": 57.1}, "ωB97M-V against r²SCAN+rVV10": {"on_each_member's_sign": {"agree": 2, "disagree": 0}, "on_each_pair's_order": {"agree": 1, "disagree": 0}, "mean_difference": 0.01, "mean_absolute_difference_as_percent_of_the_mean_size": 4.7, "mean_absolute_difference_in_changes_between_members_as_percent_of_their_mean_size": 28.6}, "CCSD(T) on a cluster against r²SCAN+rVV10": {"on_each_member's_sign": {"agree": 2, "disagree": 0}, "on_each_pair's_order": {"agree": 0, "disagree": 0, "too_close_to_tell": 1}, "mean_difference": 0.02, "mean_absolute_difference_as_percent_of_the_mean_size": 9.3, "mean_absolute_difference_in_changes_between_members_as_percent_of_their_mean_size": 57.1}, "RPBE against r²SCAN+rVV10": {"on_each_member's_sign": {"agree": 0, "disagree": 1, "too_close_to_tell": 1}, "on_each_pair's_order": {"agree": 1, "disagree": 0}, "mean_difference": 0.22, "mean_absolute_difference_as_percent_of_the_mean_size": 102.3, "mean_absolute_difference_in_changes_between_members_as_percent_of_their_mean_size": 0.0}}}, {"quantity": "the reaction energy, in eV", "methods_and_checks": ["Plane-wave PAW DFT on slabs in the DFT code, with no zero-point terms. A learned potential proposed the structures, r²SCAN+rVV10 converged them, and any other method is a single point on those. Where 17 saddles from the same search were set against experiments, mostly for small molecules on silicon and metals, r²SCAN+rVV10's energy from the gas was off by 0.38 eV on average (70% of their mean size), and too low in 16. Against seven measured activation energies of eliminations from silanes, halodisilanes and germanes in the gas, r²SCAN+rVV10 with zero-point terms was off by 0.18 eV on average (8%), and missed our mark on the changes between like reactions (0.28 eV off, or about 100% of their mean size). On those molecules ωB97M-V (7%) and CCSD(T) (5%) met our marks. The highest step of one atom's removal didn't predict the measured activation energies of eight whole etches of Si and SiO₂, and missed our mark. Three of those, all by halogens or their atoms, had a stage for which no path to a stable product was found, and the other five were off by 0.8 eV on average (about 80%). RPBE has no dispersion term, so can put a state that dispersion binds, as it does a large adsorbed molecule, far too high. The methods' agreement is therefore also counted without it. A value “on a cluster” is a hybrid's on the slab, corrected to the named method on a cluster that is cut from it, and so isn't independent of that hybrid's."], "members": [{"member": "F", "note": "Earlier steps left its group in a pit, and the value includes the relief of any strain there.", "r²SCAN+rVV10": -1.73, "CCSD(T) on a cluster": -1.78, "HSE06-D3(BJ)": -1.55, "rev-vdW-DF2": -1.59, "RPBE": -1.99, "ωB97M-V": -1.7}, {"member": "Cl", "note": "Its own record lists a doubt. Earlier steps left its group in a pit, and the value includes the relief of any strain there. It's to the lowest product found. The path's own is -0.52 eV in r²SCAN+rVV10.", "r²SCAN+rVV10": -1.32, "CCSD(T) on a cluster": -1.18, "HSE06-D3(BJ)": -1.03, "rev-vdW-DF2": -1.13, "RPBE": -1.93, "ωB97M-V": -1.21}], "agreement": {"margin": 0.03, "all methods but CCSD(T) on a cluster and RPBE": {"on_each_member's_sign": {"agree": 2, "disagree": 0}, "on_each_pair's_order": {"agree": 1, "disagree": 0}}, "all methods": {"on_each_member's_sign": {"agree": 2, "disagree": 0}, "on_each_pair's_order": {"agree": 1, "disagree": 0}}, "HSE06-D3(BJ) against r²SCAN+rVV10": {"on_each_member's_sign": {"agree": 2, "disagree": 0}, "on_each_pair's_order": {"agree": 1, "disagree": 0}, "mean_difference": 0.235, "mean_absolute_difference_as_percent_of_the_mean_size": 15.4, "mean_absolute_difference_in_changes_between_members_as_percent_of_their_mean_size": 26.8}, "rev-vdW-DF2 against r²SCAN+rVV10": {"on_each_member's_sign": {"agree": 2, "disagree": 0}, "on_each_pair's_order": {"agree": 1, "disagree": 0}, "mean_difference": 0.165, "mean_absolute_difference_as_percent_of_the_mean_size": 10.8, "mean_absolute_difference_in_changes_between_members_as_percent_of_their_mean_size": 12.2}, "ωB97M-V against r²SCAN+rVV10": {"on_each_member's_sign": {"agree": 2, "disagree": 0}, "on_each_pair's_order": {"agree": 1, "disagree": 0}, "mean_difference": 0.07, "mean_absolute_difference_as_percent_of_the_mean_size": 4.6, "mean_absolute_difference_in_changes_between_members_as_percent_of_their_mean_size": 19.5}, "CCSD(T) on a cluster against r²SCAN+rVV10": {"on_each_member's_sign": {"agree": 2, "disagree": 0}, "on_each_pair's_order": {"agree": 1, "disagree": 0}, "mean_difference": 0.045, "mean_absolute_difference_as_percent_of_the_mean_size": 6.2, "mean_absolute_difference_in_changes_between_members_as_percent_of_their_mean_size": 46.3}, "RPBE against r²SCAN+rVV10": {"on_each_member's_sign": {"agree": 2, "disagree": 0}, "on_each_pair's_order": {"agree": 1, "disagree": 0}, "mean_difference": -0.435, "mean_absolute_difference_as_percent_of_the_mean_size": 28.5, "mean_absolute_difference_in_changes_between_members_as_percent_of_their_mean_size": 85.4}}}]}